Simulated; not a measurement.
{"formula": "HfZrO4", "space_group": "P-1", "property": "elastic stiffness", "method": {"name": "r²SCAN, from the stresses under strains of about 1% with the atoms relaxed, at 0 K", "program": "dft", "known_error": "In our tests of r²SCAN on semiconductors and insulators without moments, the bulk modulus was typically 6% from the measured one (167 crystals), and the shear modulus 4%, mostly too high (57)."}, "notes": ["The constants are the independent ones, in Voigt's notation, with x along a and y in the plane of a and b.", "The first three moduli are a polycrystal's, as Hill's means of Reuss's and Voigt's bounds, and they give the sound speeds and the Debye temperature. The hydrostatic bulk modulus is a single crystal's, in the limit of zero pressure. The minimum conductivity is Cahill's estimate of what vibrations alone would carry in the same solid fully disordered, at high temperature, and isn't the crystal's.", "An elastically stable crystal can still have unstable vibrations.", "The values leave out spin–orbit coupling.", "The remaining notes are on the crystal's structure and ground state.", "The gap in r²SCAN is typically 20 to 30% too narrow, by our tests."], "structure": {"cell": {"a": 5.134, "b": 5.204, "c": 5.313, "alpha": 89.89, "beta": 80.57, "gamma": 89.85}, "sites": [["Hf", "2i", 0.223, 0.4588, 0.2084], ["Zr", "2i", 0.2246, 0.0427, 0.7095], ["O", "2i", 0.0505, 0.7553, 0.9783], ["O", "2i", 0.052, 0.7404, 0.4781], ["O", "2i", 0.429, 0.1673, 0.3436], ["O", "2i", 0.4319, 0.3343, 0.8448]], "relaxed_in": "r²SCAN", "starting_structure": "an ordered model of a disordered alloy, made by putting other elements into a structure from the Materials Project or the Crystallography Open Database and relaxing it with the learned potential PET-OMat"}, "values": {"bulk_modulus_GPa": 198, "shear_modulus_GPa": 97.5, "young_modulus_GPa": 251, "poisson_ratio": 0.29, "elastically_stable": true, "elastic_constants_GPa": {"C11": 332, "C12": 177, "C13": 92.8, "C22": 413, "C23": 168, "C33": 265, "C44": 91.2, "C55": 94.3, "C66": 135, "C14": -0.7, "C15": -47.6, "C16": -4.1, "C24": -3.0, "C25": 7.4, "C26": 0.1, "C34": -1.2, "C35": -8.4, "C36": -4.9, "C45": -1.4, "C46": 10.3, "C56": 1.4}, "density_g_per_cm3": 7.92, "hydrostatic_bulk_modulus_GPa": 186, "bulk_modulus_bounds_GPa": [186, 210], "shear_modulus_bounds_GPa": [92.7, 102], "universal_anisotropy_index": 0.65, "bulk_over_shear_modulus": 2.03, "young_moduli_along_x_y_z_GPa": [228, 250, 195], "linear_compressibilities_along_x_y_z_per_TPa": [2.27, 0.26, 2.86], "longitudinal_sound_speed_km_per_s": 6.43, "transverse_sound_speed_km_per_s": 3.51, "mean_sound_speed_km_per_s": 3.91, "debye_temperature_K": 514, "minimum_lattice_thermal_conductivity_W_per_m_K": 1.5}, "ground_state": {"method": "r²SCAN", "program": "dft", "energy_above_hull_meV_per_atom": 0, "magnetic_order": "none"}, "run_times": {"this_property": ["r²SCAN relaxation in a fixed cell for the elastic constants, 13 runs (12 atoms, 144 k-points): from 8 s (1 step) to 21 s (6 steps) on 16 vCPUs (AMD EPYC), summing to 3.2 min."]}}